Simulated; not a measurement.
{"formula": "KH3Se2O8", "space_group": "P2_1/c", "property": "point defect", "of": {"defect": "interstitial H"}, "method": {"name": "HSE06 supercell at one k-point, with the atoms held where r²SCAN left them after a search in PBEsol, and corrected for its size", "program": "VASP 6.6.1, with our DFT code for the band gap and the permittivities, and pydefect 0.10.1 for the correction", "known_error": "This sort of defect wasn't checked systematically, but donors' levels deeper than 0.1 eV were 0.3 eV from measured ones on average, and anion vacancies' 0.5 eV; it binds localised holes less deeply than our study in r²SCAN, by up to 2 eV in the widest gaps."}, "notes": ["Charges from +1 to −1 were calculated, in a supercell of 112 atoms whose images lie 9.4 Å apart. There, at one mean-value k-point, away from Γ, VASP relaxed eleven defect structures with PBEsol, and then, with r²SCAN, the best at each charge that the defect held. A relaxation stops, often at its first step in the second functional, once it is predicted to gain under 4 meV more in the first or 8 meV in the second, and that gain is counted. One that runs out of steps may have up to 50 meV left. The size correction (after Kumagai and Oba) uses a static permittivity of 4.6 to 5.8 by axis.", "Only its likeliest places were calculated, so a lower one may have been missed. Only the nearest neighbours are listed, so longer bonds may be left out.", "The remaining notes are on the crystal's structure and ground state.", "The gap in r²SCAN is typically 20 to 30% too narrow, by our tests."], "caution": "Some of these results are doubtful; see the notes after them.", "structure": {"cell": {"a": 7.87, "b": 11.998, "c": 8.688, "beta": 111.07}, "sites": [["K", "4e", 0.1343, 0.2473, 0.0471], ["H", "4e", 0.2288, 0.5744, 0.4996], ["H", "4e", 0.2602, 0.6254, 0.8465], ["H", "4e", 0.3504, 0.571, 0.2029], ["Se", "4e", 0.0564, 0.4996, 0.2549], ["Se", "4e", 0.4315, 0.7163, 0.0763], ["O", "4e", 0.0485, 0.62, 0.7645], ["O", "4e", 0.0697, 0.1095, 0.278], ["O", "4e", 0.192, 0.0041, 0.649], ["O", "4e", 0.1933, 0.4964, 0.4625], ["O", "4e", 0.2497, 0.7098, 0.5442], ["O", "4e", 0.3782, 0.2206, 0.8802], ["O", "4e", 0.3975, 0.6345, 0.9066], ["O", "4e", 0.46, 0.626, 0.2347]], "relaxed_in": "r²SCAN", "starting_structure": "a measured one from the Crystallography Open Database"}, "values": {"host_band_gap_eV": 5.83, "stable_charges": [1, -1], "transition_levels": [{"charges": "+1/-1", "above_valence_band_eV": 2.8, "below_conduction_band_eV": 3.03}]}, "ground_state": {"method": "r²SCAN", "program": "our DFT code", "energy_above_hull_meV_per_atom": 2, "magnetic_order": "none"}, "notes_on_the_results": {"notes": ["VASP then ran HSE06 on three of the defect's structures and on the perfect cell, with the atoms held. Those are the states that were stable in r²SCAN or might become so, and the hybrid hasn't tested any other charge. The valence-band top is the perfect cell's highest level, moved by r²SCAN's step from its k-point to the true top, and the gap of 5.8 eV is HSE06's by our DFT code.", "As the Fermi level rises through the gap, the defect's charge goes from +1 to −1. (+1/−1) lies 2.80 eV above the valence-band top and 3.03 eV below the conduction-band bottom. It takes more than one electron at once (negative U), and there the charge 0 lies 0.66 eV higher.", "Counting from the valence-band top, the study from r²SCAN's energies, in the same gap, has (+1/0) unsettled at 2.47 eV; (0/−1) at 2.94 eV. That study's energy at a charge of 0 isn't plain r²SCAN's, whose self-interaction tends to spread a carrier. The trapped hole's energy is taken from its orbital, as calculated in the same structure without that carrier.", "At a charge of +1, it has 1 O at 1.00 Å. At a charge of −1, it has 1 O at 0.97 Å, and one O atom has moved 1.2 Å towards it.", "At a charge of −1, HSE06 leaves a force of 0.8 eV/Å, net of any in the perfect cell, on an atom, so that state might gain up to some tenths of an eV by relaxing. With self-interaction taken out, the study in r²SCAN traps a hole 2.94 eV from the valence-band top, at a charge of 0. Methods can differ by half an eV or more on such a carrier, even on one structure.", "HSE06 often makes so wide a gap too narrow, by a few tenths of an eV or, in the widest, by over 2 eV, so levels may lie further from one edge or both than is given, and one just inside the true gap may be missed."]}, "run_times": {"this_property": ["Our DFT code, r²SCAN single point (56 atoms, 12 k-points): 16 s on 16 vCPUs (Intel Xeon).", "Our DFT code, HSE06 single point with band energies (56 atoms, 8 k-points, bands at 1 k-point): 4.1 min on 32 vCPUs (Intel Xeon).", "Our DFT code, r²SCAN single point with band energies (56 atoms, 24 k-points, bands at 4 k-points): 23 s on 16 vCPUs (Intel Xeon).", "Our DFT code, r²SCAN DFPT Γ-point phonons, permittivity and Born charges with their ground state (56 atoms, 12 k-points, further k-points of its own for the field's response): 4.4 min on 16 vCPUs (Intel Xeon).", "pydefect, finite-size charge corrections, 21 runs: 2 to 8 s each on 4 vCPUs, summing to 62 s.", "Its runs, timed or not, include those on the perfect crystal, and the semilocal search for the defect's structures."]}}